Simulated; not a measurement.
{"reaction": "Ni(dmamp)2 + H2 → NiH(dmamp) + Hdmamp", "what": "Exchange of dmamp in bis(1-dimethylamino-2-methyl-2-propoxo)nickel with H2, in the gas", "ligands": {"dmamp": "1-dimethylamino-2-methyl-2-propoxo"}, "about": "Each species is calculated as one uncharged molecule in vacuum, in its lowest form found, whatever its form in a real solid, liquid or vapour. Molecules are chosen to fill series, and some have never been made.", "series": ["Exchange of X in NiX2 with H2, in the gas", "Exchange of dmamp in Ni(dmamp)2 with a co-reactant, in the gas"], "method": {"program": "The DFT code, in Gaussian basis sets, with all electrons and scalar relativity (X2C).", "structures": "Shapes, conformers and spins were searched with the learned potential OrbMol-v2. The lowest few of each spin were then relaxed in PBE0-D3(BJ), which also gave the harmonic vibrations. That used x2c-TZVPPall on C and H, and the energies' basis on other atoms.", "energies": "Single points on those structures, each with a search for lower electronic states, in x2c-TZVPPall (quadruple zeta from K on) with added diffuse functions, and with no counterpoise correction. Open shells are unrestricted, and so is a singlet where that lowers it. Each species has the spin that is lowest in ωB97M-V, which is the main method. ωB97M(2) is a double hybrid. Its second-order term can fail badly for a partly filled d shell, above all in the first row.", "thermal_terms": "An ideal gas at 1 bar, of rigid rotors with PBE0-D3(BJ)'s unscaled harmonic vibrations. The entropy of modes under about 100 cm⁻¹ is damped by Grimme's formula. Only one conformer counts, so entropies and free energies of floppy molecules are rough. All the methods share these terms, and the spin–orbit shift.", "charges_and_bond_orders": "Intrinsic charges and spin populations come from the DFT code's own form of intrinsic atomic orbitals, and bond orders are Wiberg–Mayer indices in similar orbitals.", "spin_orbit_coupling": "Only degenerate radicals' first-order lowering is counted, from their PBE0 orbitals, or for a free atom from the DFT code's built-in PBE atom."}, "check_against_measurements": "This reaction counts as unchecked, as the check had too few cases like it. On 30 measured exchange enthalpies (nearly all the mean, per ligand, of replacing all of a centre's halides, methyls or hydrides with HF or water), ωB97M-V is off by a mean of 5 kJ/mol (11%), and passes the marks that were set beforehand.", "check_of_the_search": "Of 139 random reactions that were searched again, with 2.5 times the effort and other random starts, 0 of 263 species and 2 of 32 saddles came out over 4 kJ/mol lower. The largest fall in a barrier was 41 kJ/mol (13%). The reaction enthalpies moved by a mean of 0.1 kJ/mol (0.04%). That leaves out 1 whose repeat hadn't ended.", "doubts": ["Some of these results are doubtful; see the notes after them."], "products_less_reactants": {"enthalpy_at_298_K_kJ_per_mol": {"ωB97M-V": 156.6, "PBE0-D3(BJ)": 139.6, "r²SCAN-D4": 171.1, "ωB97M(2)": 218.1}, "agreement": "The 4 values agree on its sign. They span 78 kJ/mol, or 50% of ωB97M-V's.", "its_parts_kJ_per_mol": {"ωB97M-V electronic energy": 149.8, "spin–orbit shift": 0.0, "PBE0-D3(BJ) zero-point energy": 10.1, "heating to 298 K": -3.3}, "PBE0-D3(BJ)_entropy_at_298_K_J_per_mol_K": 128, "ωB97M-V_Gibbs_energy_at_1_bar_kJ_per_mol": {"298 K": 118, "500 K": 93, "700 K": 68}, "D3(BJ)_dispersion's_part_of_PBE0's_value_kJ_per_mol": 24.9}, "barrier": {"path": "One step, in the reactant's spin, in which one molecule of the co-reactant binds to the centre, and passes a hydrogen to the leaving ligand's donor atom. No other mechanism was searched, and one may be faster. Oxidative addition followed by reductive elimination, a common path on a centre with d electrons to spare, wasn't searched. No saddle in the product's spin was searched, nor the crossing to it, so the real rate may be higher or lower by powers of ten.", "search": "It's the lowest found in 24 tries with the learned potential OrbMol-v2, refined in PBE0-D3(BJ). It was followed downhill to both sides in PBE0-D3(BJ) too.", "check_against_measurements": "This kind of step is unchecked, as the check had no such case. A check on 9 measured activation energies (of β-hydride elimination from alkyls of B, Al and Ga, and of the decay of SiH4, Si2H6 and GeH4) missed its marks, as only 5 gave a saddle in PBE0. With ωB97M-V added for such saddles, 9 of the same cases give one, and ωB97M-V is off by a mean of 10 kJ/mol (6.3%), and most on Si2H6, whose saddle lies under its products. Its changes between like molecules are 83% off, and too few are clear for a verdict.", "notes": ["The saddle is a singlet, and leads to products of that spin or to their complex. Reaching the triplet product needs a change of spin, and a saddle in that spin may lie lower.", "In enthalpy the saddle lies below the separate products, so parting those takes more than this barrier."], "from_the_separate_reactants_to_the_saddle_without_tunnelling": {"enthalpy_at_298_K_kJ_per_mol": {"ωB97M-V": 128.9, "PBE0-D3(BJ)": 108.1, "r²SCAN-D4": 122.6, "ωB97M(2)": 165.3}, "agreement": "The 4 values agree on its sign. They span 57 kJ/mol, or 44% of ωB97M-V's.", "its_parts_kJ_per_mol": {"ωB97M-V electronic energy": 128.7, "spin–orbit shift": 0.0, "PBE0-D3(BJ) zero-point energy": 6.5, "heating to 298 K": -6.3}, "PBE0-D3(BJ)_entropy_at_298_K_J_per_mol_K": -108, "ωB97M-V_Gibbs_energy_at_1_bar_kJ_per_mol": {"298 K": 161, "500 K": 184, "700 K": 208}, "D3(BJ)_dispersion's_part_of_PBE0's_value_kJ_per_mol": -7.4}, "saddle_in_PBE0-D3(BJ)": {"imaginary_wavenumber_cm⁻¹": 1152, "breaking": [{"bond": "H–H", "length_Å": 1.05, "order": 0.48}, {"bond": "Ni–O", "length_Å": 2.127, "order": 0.21}], "forming": [{"bond": "O–H", "length_Å": 1.216, "order": 0.4}, {"bond": "Ni–H", "length_Å": 1.852, "order": 0.17}], "moving_hydrogen's_intrinsic_charge_e": 0.2, "centre's_intrinsic_charge_e": 1.08, "atoms_Å": "Ni 0.000 0.000 0.000; O 1.694 0.671 -0.338; C 1.872 1.330 -1.548; C 2.160 2.809 -1.287; C 3.066 0.735 -2.298; C 0.565 1.248 -2.376; N -0.268 0.102 -1.983; C 0.229 -1.167 -2.519; C -1.650 0.295 -2.417; H 1.357 3.237 -0.683; H 3.096 2.908 -0.734; H 2.245 3.382 -2.215; H 3.952 0.811 -1.665; H 2.917 -0.319 -2.533; H 3.263 1.270 -3.231; H -0.033 2.136 -2.165; H 0.757 1.226 -3.457; H 0.248 -1.145 -3.616; H 1.231 -1.358 -2.145; H -0.430 -1.967 -2.183; H -2.251 -0.543 -2.066; H -2.042 1.209 -1.977; H -1.709 0.356 -3.511; O -1.582 -1.390 0.295; C -1.337 -2.101 1.483; C -0.511 -3.331 1.125; C -2.659 -2.546 2.100; C -0.648 -1.169 2.496; N 0.465 -0.384 1.932; C 0.580 0.908 2.616; C 1.752 -1.075 2.045; H -1.123 -4.012 0.531; H -0.164 -3.866 2.013; H 0.351 -3.058 0.516; H -2.505 -3.112 3.022; H -3.194 -3.180 1.392; H -3.285 -1.680 2.323; H -1.399 -0.450 2.828; H -0.310 -1.725 3.379; H 1.383 1.474 2.148; H 0.800 0.765 3.681; H -0.352 1.459 2.503; H 2.033 -1.182 3.101; H 1.696 -2.063 1.599; H 2.501 -0.492 1.513; H -1.582 0.827 0.493; H -1.780 -0.205 0.483"}}, "rates": {"method": "Transition-state theory for this one path, with no tunnelling or recrossing, for a free precursor molecule in 100 Pa of the co-reactant. It's capped where the step or its reverse would outrun the collisions of hard spheres 5 Å across. Oxidative addition followed by reductive elimination, a common path on a centre with d electrons to spare, wasn't searched. No saddle in the product's spin was searched, nor the crossing to it, so the real rate may be higher or lower by powers of ten. It's the forward rate alone, in the high-pressure limit, so a small molecule at a reactor's pressure can be far slower, and a surface far faster. The rates aren't checked against measurements, and an error of 10 kJ/mol changes one 8-fold at 300 °C. The methods share their entropies, whose error can be tenfold too, and isn't in the spread.", "200 °C": {"log10_of_the_rate_per_s": {"ωB97M-V": -10.0, "PBE0-D3(BJ)": -7.7, "r²SCAN-D4": -9.3, "ωB97M(2)": -14.0}, "spread_across_methods_in_powers_of_ten": 6.3, "in_ωB97M-V": {"set_by": "the saddle", "ΔH_kJ_per_mol": 127, "log10_of_the_prefactor_of_exp(−ΔH/RT)_per_s": 4.0}}, "300 °C": {"log10_of_the_rate_per_s": {"ωB97M-V": -7.5, "PBE0-D3(BJ)": -5.6, "r²SCAN-D4": -6.9, "ωB97M(2)": -10.8}, "spread_across_methods_in_powers_of_ten": 5.2, "in_ωB97M-V": {"set_by": "the saddle", "ΔH_kJ_per_mol": 126, "log10_of_the_prefactor_of_exp(−ΔH/RT)_per_s": 4.0}}, "400 °C": {"log10_of_the_rate_per_s": {"ωB97M-V": -5.7, "PBE0-D3(BJ)": -4.1, "r²SCAN-D4": -5.3, "ωB97M(2)": -8.6}, "spread_across_methods_in_powers_of_ten": 4.4, "in_ωB97M-V": {"set_by": "the saddle", "ΔH_kJ_per_mol": 125, "log10_of_the_prefactor_of_exp(−ΔH/RT)_per_s": 4.0}}}, "species": [{"species": "Ni(dmamp)2", "name": "bis(1-dimethylamino-2-methyl-2-propoxo)nickel", "formula": "C12H28N2NiO2", "spin": "singlet", "spins_tried": ["singlet", "triplet"], "electronic_energies_of_other_low_spins_over_this_one_kJ_per_mol": {"triplet": {"ωB97M-V": 19.2, "PBE0-D3(BJ)": 8.6, "r²SCAN-D4": 24.3, "ωB97M(2)": 71.0}}, "starts_relaxed": {"by the learned potential": 66, "by DFT, until clearly higher": 4}, "in_PBE0-D3(BJ)": {"bonds_to_the_centre": [{"ligand": "dmamp", "count": 2, "binds": "by 2 of its 2 possible donor atoms", "distances_Å": {"Ni–O": 1.832, "Ni–N": 1.949}, "sum_of_those_bonds'_orders": 0.81, "ligand's_intrinsic_charge_e": -0.47}], "angles_degrees": {"N–Ni–N": [179], "N–Ni–O": [88, 92], "O–Ni–O": [178]}, "centre's_charge_e": {"intrinsic": 0.95, "Bader": 1.0}, "dipole_moment_D": 0.21, "highest_filled_level_eV": -5.3, "orbital_gap_eV": 5.03, "zero_point_energy_kJ_per_mol": 1057.6, "entropy_at_298_K_J_per_mol_K": 588, "strongest_harmonic_infrared_bands_[cm⁻¹,km/mol]": [[690, 108], [1238, 150], [3017, 191], [3032, 172], [3121, 184]], "atoms_Å": "Ni 0.000 0.000 0.000; O 1.296 1.284 -0.172; C 1.716 1.441 -1.487; C 2.318 2.831 -1.665; C 2.778 0.395 -1.840; C 0.465 1.338 -2.367; N -0.419 0.250 -1.887; C -0.217 -0.998 -2.632; C -1.831 0.629 -2.009; H 1.589 3.592 -1.383; H 3.186 2.934 -1.012; H 2.639 3.011 -2.695; H 3.672 0.585 -1.242; H 2.433 -0.609 -1.590; H 3.059 0.421 -2.896; H -0.087 2.271 -2.248; H 0.682 1.207 -3.434; H -0.519 -0.865 -3.678; H 0.829 -1.289 -2.605; H -0.817 -1.775 -2.165; H -2.440 -0.169 -1.588; H -2.010 1.544 -1.448; H -2.095 0.794 -3.061; O -1.333 -1.242 0.185; C -1.133 -2.077 1.278; C -0.186 -3.224 0.910; C -2.469 -2.667 1.718; C -0.592 -1.200 2.413; N 0.406 -0.236 1.892; C 0.282 1.062 2.565; C 1.783 -0.711 2.071; H -0.673 -3.858 0.166; H 0.077 -3.845 1.771; H 0.729 -2.842 0.456; H -2.364 -3.311 2.595; H -2.887 -3.260 0.904; H -3.172 -1.865 1.950; H -1.431 -0.616 2.793; H -0.169 -1.768 3.249; H 0.986 1.755 2.109; H 0.488 0.960 3.637; H -0.728 1.445 2.430; H 2.023 -0.777 3.139; H 1.904 -1.694 1.625; H 2.452 -0.009 1.578"}}, {"species": "H2", "name": "hydrogen", "formula": "H2", "smiles": "[H][H]", "spin": "singlet"}, {"species": "NiH(dmamp)", "name": "(1-dimethylamino-2-methyl-2-propoxo)hydridonickel", "formula": "C6H15NNiO", "spin": "triplet", "⟨S²⟩_in_ωB97M-V": 2.007, "spins_tried": ["singlet", "triplet"], "electronic_energies_of_other_low_spins_over_this_one_kJ_per_mol": {"broken-symmetry singlet (a mixture of spins, with ⟨S²⟩ = 0.63 in ωB97M-V)": {"ωB97M-V": 34.2, "PBE0-D3(BJ)": 35.9, "r²SCAN-D4": 36.0, "ωB97M(2)": 12.2}}, "starts_relaxed": {"by the learned potential": 50, "by DFT, until clearly higher": 2}, "in_PBE0-D3(BJ)": {"bonds_to_the_centre": [{"ligand": "H", "count": 1, "distances_Å": {"Ni–H": 1.552}, "bond_order": 0.67, "relaxed_force_constant_N_per_m": 182, "ligand's_intrinsic_charge_e": -0.49}, {"ligand": "dmamp", "count": 1, "binds": "by 2 of its 2 possible donor atoms", "distances_Å": {"Ni–O": 1.798, "Ni–N": 2.071}, "sum_of_those_bonds'_orders": 0.79, "ligand's_intrinsic_charge_e": -0.53}], "angles_degrees": {"H–Ni–N": [107], "H–Ni–O": [155], "N–Ni–O": [88]}, "centre's_charge_e": {"intrinsic": 1.01, "Bader": 0.93}, "centre's_intrinsic_spin_population": 1.69, "dipole_moment_D": 4.42, "highest_filled_level_eV": -6.54, "orbital_gap_eV": 4.74, "zero_point_energy_kJ_per_mol": 542.1, "entropy_at_298_K_J_per_mol_K": 445, "strongest_harmonic_infrared_bands_[cm⁻¹,km/mol]": [[304, 97], [672, 67], [1234, 71], [1810, 268], [3013, 68]], "atoms_Å": "Ni 0.000 0.000 0.000; H 0.821 1.176 0.594; O -0.981 -0.832 -1.257; C -0.459 -2.012 -1.789; C -1.602 -2.984 -2.066; C 0.257 -1.709 -3.104; C 0.458 -2.664 -0.731; N 1.224 -1.670 0.045; C 2.516 -1.351 -0.561; C 1.443 -2.121 1.417; H -2.272 -2.555 -2.812; H -2.175 -3.159 -1.154; H -1.235 -3.943 -2.442; H -0.474 -1.349 -3.829; H 0.999 -0.921 -2.983; H 0.745 -2.596 -3.517; H 1.131 -3.414 -1.164; H -0.193 -3.176 -0.020; H 2.381 -1.001 -1.580; H 2.994 -0.560 0.014; H 3.164 -2.236 -0.574; H 2.042 -3.040 1.443; H 1.965 -1.342 1.973; H 0.485 -2.315 1.900"}}, {"species": "Hdmamp", "name": "1-dimethylamino-2-methyl-2-propanol", "formula": "C6H15NO", "smiles": "CN(C)CC(C)(C)O", "spin": "singlet"}], "notes_on_the_results": {"doubts": ["The reaction energy by ωB97M(2) lies 47 kJ/mol outside the range of ωB97M-V, PBE0-D3(BJ) and r²SCAN-D4. Either side may be wrong, as where one determinant describes a species badly.", "The barrier by ωB97M(2) lies 36 kJ/mol outside the range of ωB97M-V, PBE0-D3(BJ) and r²SCAN-D4. Either side may be wrong, as where one determinant describes a species badly.", "In ωB97M-V the triplet of Ni(dmamp)2 is only 19 kJ/mol higher, which is too little to be sure of its spin.", "In ωB97M-V, the saddle is a mixture of spins (⟨S²⟩ is 0.78, against 0.00 for a pure singlet), and its energy isn't corrected for that.", "The DFT code warned of Ni(dmamp)2 in r²SCAN-D4 (unstable start), so that method's value is less sure."]}, "run_times": ["search over shapes, conformers and spins, with the learned potential OrbMol-v2, 4 runs (2 to 45 atoms): 10 to 785 s each on 4 vCPUs (AMD EPYC).", "PBE0-D3(BJ) relaxations and vibrations, in the DFT code (45 atoms): 7,834 s on 16 vCPUs (AMD EPYC).", "single points in four functionals, with PBE0's charges and bond orders, in the DFT code, 3 runs (45 to 47 atoms): 642 to 1,055 s each on 16 vCPUs (AMD EPYC).", "PBE0-D3(BJ) relaxations and vibrations, in the DFT code (2 atoms): 3 s on 4 vCPUs (AMD EPYC).", "single points in four functionals, with PBE0's charges and bond orders, in the DFT code (2 atoms): 10 s on 4 vCPUs (AMD EPYC).", "PBE0-D3(BJ) relaxations and vibrations, in the DFT code, 2 runs (23 to 24 atoms): 56 to 1,070 s each on 8 vCPUs (AMD EPYC).", "single points in four functionals, with PBE0's charges and bond orders, in the DFT code, 3 runs (23 to 24 atoms): 85 to 769 s each on 8 vCPUs (AMD EPYC).", "search for the saddle point, with the learned potential OrbMol-v2 (47 atoms): 2,289 s on 4 vCPUs (AMD EPYC).", "PBE0-D3(BJ) saddle search and vibrations, in the DFT code (47 atoms): 8,225 s on 16 vCPUs (AMD EPYC)."]}